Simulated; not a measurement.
{"material": "amorphous SiO₂/largely crystalline HfO₂ with an oxide layer of 50% Ce and 50% Ti", "family": "dipole layers between amorphous silica and largely crystalline hafnia", "design": {"dopant": "Ti", "codopant": "Ce", "share": 50}, "added_cations_1e14_per_cm2": {"Ce": 3.63, "Ti": 3.63}, "method": "Learned potentials made this structure. NEP89 quenched the two films, and PET-MAD relaxed them, and then, with every mass set to 25 u, melted the middle of the stack at 5000 K, held it at 3200 K for 4.5 ps, cooled it to 1400 K in 9 ps and then to 100 K, and relaxed it. r²SCAN at 500 eV (PAW, Γ point, dipole correction) then relaxed it for up to 12 steps, towards 0.12 eV/Å. Atoms tagged 0 stayed where the potentials put them, and those tagged 2 moved as one body. The undoped stacks' and crystalline oxides' values were calculated beforehand in the DFT code, with the same PAW files. A threshold shift is the vacuum step of a blank, which is the same stack with a layer of HfO₂, less this stack's.", "check_against_measurements": "This method missed its check: for six elements, differences between mean shifts were 0.32 V off, where 0.25 was allowed and predicting no change gives 0.44. That supports a large change's direction, and not its size. The other quantities are unchecked. No measured shift was compared for Ce. Measured with Ti alone, in other stacks: about +0.25 V for 1 nm of its oxide (Maeng et al., Applied Physics Letters 96, 082905, 2010).", "limits": "There is no silicon channel, gate metal or fixed charge, and the layer was put at the interface by hand. The potentials have no explicit long-range electrostatics. PET-MAD's energies favour large dipoles more than r²SCAN's do, so it probably exaggerates differences between layers. The slab's free faces can set its gap. The melt's height is fixed by an assumed volume for each oxide, which the added thickness mostly repeats.", "note": "This is one small glass. Its step scatters from glass to glass by 0.6 to 1.2 V, depending on the layer, so only the mean of many is a prediction. A state's shares are as the DFT code divides it among the atoms, and another division would give other shares.", "zero_of_the_shifts": "The blank only adds HfO₂ to HfO₂, which should shift nothing, yet its vacuum step lies 0.26 ± 0.05 V from that of the stack with no layer, for an unknown cause. So the zero of these shifts is unsure by about that much, and those from the blank were mostly more negative than the measured ones.", "threshold_shift_of_all_cells_V": {"mean": -0.348, "standard_error": 0.055, "cells": 124, "mean_from_the_stack_with_no_layer": -0.085}, "r2SCAN": {"vacuum_step_hafnia_less_silica_eV": -1.381, "slab_gap_eV": 1.614, "highest_filled_state_shares": {"O": 0.92, "Si": 0.0, "Hf": 0.03, "Ce": 0.04, "Ti": 0.0}, "lowest_empty_state_shares": {"O": 0.04, "Si": 0.0, "Hf": 0.0, "Ce": 0.95, "Ti": 0.01}, "threshold_shift_V": 0.647, "largest_force_left_eV_per_angstrom": 0.105, "dopants": {"Ce": {"effective_coordination_number": 5.01, "oxygen_bond_angstrom": 2.244, "share_of_its_oxygens_on_Si": 0.41, "share_of_its_oxygens_on_Hf": 0.35}, "Ti": {"effective_coordination_number": 4.41, "oxygen_bond_angstrom": 1.879, "share_of_its_oxygens_on_Si": 0.16, "share_of_its_oxygens_on_Hf": 0.58}}, "Si_O_Si_bridges": 41, "oxygens_on_one_Si": 14, "O_O_bonds": 0}, "structure_from_the_learned_potentials": {"cell_angstrom": [10.5, 10.5, 29.0], "elements": "O O Si O O O O O O O Si O O O Si Si O O Si Si O O Si Si O O Si O Si Si O Si Si Si Si Si O Si Si O Si O Si O O O O O Si O O O O O O Si O O O O O O O Si O O Si O O O O O O Hf Hf Hf O O O Hf O O O O O Hf O O O Hf Hf Hf O O O Hf O O O O O Hf O O O O O O O Hf O O O O Hf O Hf O O Hf Hf O O O Hf O O O O O Hf O Hf Hf Hf Hf O Hf O O O Hf O Hf O O O Ce Ce O O O Ce O O O Ti O Ce Ti O O O O Ti Ti O O", "tags": "101000101101001011110110100000111000111111111010111100001000001000010111221122212111221111121222212112122121221211111212211122222221111211122221111111111111111111111111", "positions_angstrom": [[8.803, 9.167, 9.913], [10.096, 2.97, 6.037], [2.951, 0.508, 12.023], [10.276, 7.886, 8.16], [8.275, 9.634, 7.517], [0.673, 5.413, 7.278], [7.788, 3.399, 10.224], [6.567, 9.819, 5.372], [1.071, 6.14, 9.678], [9.385, 6.067, 13.112], [7.968, 6.648, 6.386], [3.998, 0.496, 13.305], [10.433, 0.871, 7.581], [6.603, 4.826, 8.378], [5.559, 10.427, 13.069], [10.237, 1.318, 6.027], [6.422, 4.495, 16.136], [6.599, 6.366, 13.59], [5.746, 9.718, 16.131], [1.298, 4.858, 10.66], [8.426, 7.992, 5.53], [0.303, 9.63, 14.367], [6.535, 2.597, 13.553], [3.906, 7.888, 7.936], [1.866, 5.387, 12.067], [9.047, 0.356, 5.402], [1.273, 0.52, 8.412], [5.052, 3.951, 6.556], [8.095, 9.594, 5.904], [8.754, 8.41, 8.468], [7.06, 2.164, 15.044], [4.252, 8.555, 11.064], [3.136, 2.537, 9.688], [2.573, 0.771, 5.872], [4.541, 2.48, 7.007], [5.128, 10.182, 6.037], [3.491, 1.653, 11.002], [9.783, 10.392, 10.427], [0.116, 0.353, 13.299], [4.172, 7.088, 11.703], [6.744, 4.647, 10.006], [5.49, 9.386, 11.812], [7.396, 3.219, 16.21], [2.643, 4.023, 10.114], [1.801, 9.777, 17.823], [2.347, 10.496, 7.308], [6.481, 1.212, 12.695], [4.578, 6.407, 7.787], [9.339, 3.066, 9.92], [7.537, 5.878, 10.766], [5.38, 4.444, 10.876], [9.43, 1.452, 10.104], [7.896, 7.128, 7.955], [5.435, 1.147, 6.719], [3.135, 2.264, 6.211], [9.962, 4.317, 6.999], [6.009, 9.831, 14.495], [4.354, 2.448, 8.613], [2.32, 7.533, 7.697], [6.473, 6.124, 6.029], [8.878, 5.3, 6.276], [1.109, 0.936, 5.192], [4.252, 8.453, 9.431], [0.96, 6.769, 8.172], [9.624, 3.639, 8.446], [4.681, 8.892, 6.922], [5.628, 5.337, 7.179], [1.825, 1.907, 9.001], [3.78, 10.468, 5.113], [1.505, 0.842, 12.584], [10.481, 3.877, 10.8], [0.744, 10.138, 9.674], [5.798, 5.686, 21.876], [7.053, 2.184, 23.458], [8.734, 3.98, 18.559], [0.778, 2.143, 19.757], [8.521, 5.688, 22.063], [5.799, 2.185, 21.876], [5.761, 0.436, 23.833], [3.555, 7.276, 18.576], [5.759, 7.441, 23.832], [2.248, 5.645, 18.064], [7.119, 3.644, 19.93], [4.731, 2.206, 18.361], [0.506, 3.937, 23.824], [9.637, 7.437, 22.351], [1.967, 7.579, 19.766], [9.949, 7.452, 20.074], [8.141, 6.945, 16.111], [3.398, 0.532, 18.526], [8.883, 7.36, 18.012], [7.055, 9.183, 23.458], [4.628, 0.58, 20.265], [3.273, 2.187, 22.072], [5.801, 9.182, 21.874], [9.636, 3.937, 22.35], [0.507, 0.436, 23.825], [4.757, 5.603, 18.249], [8.523, 9.186, 22.064], [9.887, 3.908, 20.221], [9.576, 9.407, 18.218], [4.385, 7.439, 22.362], [7.38, 2.477, 17.686], [8.202, 7.435, 23.881], [2.948, 3.937, 23.884], [4.935, 7.321, 20.24], [5.76, 3.939, 23.833], [3.247, 3.802, 16.311], [8.2, 3.937, 23.876], [1.798, 9.186, 23.458], [9.857, 2.112, 18.245], [0.505, 7.436, 23.825], [7.605, 5.731, 18.608], [5.662, 8.105, 16.356], [6.027, 5.48, 19.789], [0.891, 5.171, 15.434], [8.429, 0.552, 18.301], [0.549, 5.681, 21.868], [3.109, 7.622, 16.661], [1.799, 5.684, 23.457], [7.054, 5.687, 23.458], [4.167, 5.898, 14.767], [4.347, 9.171, 18.643], [6.986, 10.318, 17.02], [9.636, 0.438, 22.352], [3.271, 9.189, 22.072], [2.947, 0.437, 23.887], [3.271, 5.688, 22.071], [0.546, 2.185, 21.87], [8.202, 0.435, 23.879], [4.387, 0.438, 22.363], [9.85, 0.454, 20.209], [6.183, 6.375, 15.518], [0.606, 9.301, 19.636], [5.939, 9.281, 19.825], [4.387, 3.939, 22.361], [2.155, 2.179, 18.2], [3.335, 3.883, 18.413], [10.036, 5.558, 18.205], [0.548, 9.182, 21.87], [8.519, 2.186, 22.064], [1.8, 2.186, 23.456], [2.945, 7.437, 23.885], [0.845, 5.754, 19.691], [2.096, 1.405, 15.454], [9.764, 10.25, 12.038], [7.523, 3.744, 13.0], [0.52, 3.058, 15.382], [3.956, 5.12, 12.456], [1.922, 0.406, 20.023], [4.283, 10.468, 16.43], [1.877, 7.389, 14.584], [10.11, 7.119, 14.83], [8.945, 3.768, 16.284], [0.103, 7.725, 16.678], [7.352, 8.266, 19.059], [5.883, 2.212, 19.81], [7.055, 0.637, 19.742], [2.096, 9.422, 15.767], [2.589, 6.085, 15.693], [5.007, 3.155, 13.751], [2.401, 3.447, 13.867], [1.894, 3.961, 19.924], [10.06, 1.685, 14.046], [7.802, 5.507, 12.542], [3.485, 2.603, 14.902], [2.975, 9.523, 11.393], [4.632, 3.91, 20.217]]}, "structure_after_r2SCAN": {"cell_angstrom": [10.5, 10.5, 29.0], "elements": "O O Si O O O O O O O Si O O O Si Si O O Si Si O O Si Si O O Si O Si Si O Si Si Si Si Si O Si Si O Si O Si O O O O O Si O O O O O O Si O O O O O O O Si O O Si O O O O O O Hf Hf Hf O O O Hf O O O O O Hf O O O Hf Hf Hf O O O Hf O O O O O Hf O O O O O O O Hf O O O O Hf O Hf O O Hf Hf O O O Hf O O O O O Hf O Hf Hf Hf Hf O Hf O O O Hf O Hf O O O Ce Ce O O O Ce O O O Ti O Ce Ti O O O O Ti Ti O O", "tags": "101000101101001011110110100000111000111111111010111100001000001000010111221122212111221111121222212112122121221211111212211122222221111211122221111111111111111111111111", "positions_angstrom": [[8.812, 9.18, 9.908], [10.096, 2.97, 6.037], [3.11, 0.458, 11.992], [10.276, 7.886, 8.16], [8.275, 9.634, 7.517], [0.673, 5.413, 7.278], [7.815, 3.38, 10.194], [6.567, 9.819, 5.372], [1.086, 6.129, 9.675], [9.656, 6.173, 12.774], [7.968, 6.648, 6.386], [4.264, 0.514, 13.202], [10.433, 0.871, 7.581], [6.603, 4.826, 8.378], [5.839, 10.459, 12.876], [10.237, 1.318, 6.027], [6.838, 4.496, 15.922], [6.911, 6.437, 13.538], [6.176, 9.837, 15.904], [1.324, 4.859, 10.664], [8.426, 7.992, 5.53], [0.362, 9.62, 14.296], [6.842, 2.621, 13.347], [3.906, 7.888, 7.936], [1.922, 5.395, 12.056], [9.047, 0.356, 5.402], [1.273, 0.52, 8.412], [5.052, 3.951, 6.556], [8.095, 9.594, 5.904], [8.754, 8.41, 8.468], [7.408, 2.156, 14.817], [4.398, 8.515, 11.034], [3.142, 2.521, 9.679], [2.573, 0.771, 5.872], [4.541, 2.48, 7.007], [5.128, 10.182, 6.037], [3.557, 1.595, 10.942], [9.811, 10.392, 10.399], [0.218, 0.351, 13.245], [4.384, 7.052, 11.67], [6.785, 4.63, 9.978], [5.669, 9.403, 11.651], [7.816, 3.237, 15.937], [2.672, 4.002, 10.148], [2.322, 9.922, 17.545], [2.347, 10.496, 7.308], [6.729, 1.253, 12.455], [4.578, 6.407, 7.787], [9.37, 3.06, 9.915], [7.553, 5.899, 10.677], [5.427, 4.387, 10.834], [9.47, 1.451, 10.086], [7.896, 7.128, 7.955], [5.435, 1.147, 6.719], [3.135, 2.264, 6.211], [9.962, 4.317, 6.999], [6.412, 9.874, 14.258], [4.354, 2.448, 8.613], [2.32, 7.533, 7.697], [6.473, 6.124, 6.029], [8.878, 5.3, 6.276], [1.109, 0.936, 5.192], [4.288, 8.451, 9.413], [0.96, 6.769, 8.172], [9.624, 3.639, 8.446], [4.681, 8.892, 6.922], [5.628, 5.337, 7.179], [1.816, 1.909, 9.01], [3.78, 10.468, 5.113], [1.673, 0.725, 12.603], [10.515, 3.865, 10.801], [0.772, 10.116, 9.666], [6.408, 5.841, 21.467], [7.662, 2.339, 23.048], [9.276, 4.108, 18.206], [1.351, 2.287, 19.363], [9.131, 5.843, 21.654], [6.408, 2.34, 21.466], [6.37, 0.59, 23.423], [4.157, 7.469, 18.134], [6.369, 7.596, 23.423], [2.838, 5.782, 17.56], [7.697, 3.817, 19.573], [5.31, 2.363, 17.978], [1.116, 4.092, 23.415], [10.247, 7.591, 21.942], [2.563, 7.687, 19.334], [10.546, 7.577, 19.671], [8.563, 7.036, 15.843], [3.958, 0.686, 18.166], [9.455, 7.48, 17.689], [7.665, 9.338, 23.048], [5.235, 0.756, 19.857], [3.883, 2.342, 21.663], [6.411, 9.336, 21.465], [10.245, 4.091, 21.94], [1.116, 0.591, 23.416], [5.366, 5.807, 17.765], [9.132, 9.34, 21.655], [10.48, 4.02, 19.82], [10.156, 9.527, 17.822], [4.995, 7.594, 21.953], [7.902, 2.523, 17.429], [8.812, 7.589, 23.472], [3.557, 4.091, 23.475], [5.505, 7.465, 19.824], [6.369, 4.094, 23.424], [3.749, 3.631, 15.981], [8.81, 4.091, 23.467], [2.408, 9.34, 23.048], [10.445, 2.249, 17.796], [1.115, 7.591, 23.416], [8.181, 5.866, 18.258], [6.037, 8.221, 16.189], [6.581, 5.65, 19.393], [1.337, 5.212, 15.118], [9.031, 0.662, 17.978], [1.159, 5.835, 21.459], [3.506, 7.898, 16.301], [2.409, 5.839, 23.047], [7.664, 5.841, 23.048], [4.469, 5.932, 14.668], [4.889, 9.346, 18.303], [7.428, 10.378, 16.814], [10.246, 0.592, 21.942], [3.88, 9.344, 21.663], [3.556, 0.592, 23.478], [3.881, 5.843, 21.661], [1.155, 2.339, 21.461], [8.812, 0.59, 23.47], [4.997, 0.592, 21.954], [10.419, 0.615, 19.779], [6.549, 6.422, 15.46], [1.208, 9.44, 19.256], [6.536, 9.453, 19.419], [4.997, 4.094, 21.951], [2.722, 2.316, 17.869], [3.925, 4.009, 18.008], [10.604, 5.641, 17.823], [1.158, 9.336, 21.461], [9.129, 2.34, 21.654], [2.41, 2.341, 23.047], [3.555, 7.591, 23.476], [1.44, 5.895, 19.276], [2.365, 1.337, 15.271], [9.832, 10.279, 12.01], [7.816, 3.795, 12.836], [0.919, 3.097, 15.16], [4.042, 5.06, 12.38], [2.496, 0.56, 19.701], [4.771, 10.711, 16.128], [2.2, 7.54, 14.25], [10.451, 7.145, 14.489], [9.347, 3.844, 15.932], [0.628, 7.761, 16.346], [7.962, 8.394, 18.762], [6.507, 2.346, 19.385], [7.677, 0.771, 19.434], [2.335, 9.536, 15.457], [2.893, 6.303, 15.471], [5.323, 3.163, 13.571], [2.727, 3.272, 13.605], [2.496, 4.143, 19.502], [10.248, 1.709, 13.988], [8.021, 5.583, 12.415], [3.869, 2.436, 14.655], [3.122, 9.445, 11.452], [5.218, 4.1, 19.785]]}, "run_times": ["melt and quench of 2 cells with the learned potential PET-MAD, 64 runs (168 atoms): 2,435 to 5,540 s each on 4 vCPUs (AMD EPYC, Intel Xeon).", "r²SCAN relaxation, 128 runs (168 atoms): 388 to 6,854 s each on 16 vCPUs (AMD EPYC, Intel Xeon).", "HSE06 single point, 3 runs (168 atoms): 588 to 840 s each on 16 vCPUs (AMD EPYC)."]}